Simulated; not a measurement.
{"formula": "Ca2Cu7Al", "space_group": "P-4m2", "property": "optical response and colour of a metal", "method": {"name": "r²SCAN", "program": "dft", "known_error": "In our tests on 21 metals, its reflectance near 633 nm missed the measured one by 4 percentage points in the median, but by 19 to 28 in copper, TiN and AuAl₂, and in an earlier test by 38 in VN."}, "notes": ["The spectrum is that of independent particles, without local fields or spin–orbit coupling. The free electrons' damping isn't calculated, but taken as 0.1 eV. The transitions between bands are smeared by 0.1 eV, and their lifetimes, which would smooth peaks and dips, are left out.", "A reflectance is a flat surface's at normal incidence, and the colour is that of its mirror reflection in daylight. They and ε are means over polarisations. The film is free-standing and has that mean ε, and the sunlight is AM1.5G. The sphere is far smaller than the wavelength, and a value for a range is a mean over photon energy.", "r²SCAN puts the filled d bands of Cu too high, so any transitions from them begin too low, in a true metal by some tenths of an eV.", "The lowest plasmon is taken as the first energy at which ε₁ rises through zero with an ε₂ under 2, or under 5 if that zero is sharp. The strongest peak of energy loss can lie far higher. Over 8 eV ε₁ often grazes zero, so the plasmon can be many eV wide, and another zero could have counted. Its energy hasn't been tested against measurement."], "structure": {"cell": {"a": 3.929, "c": 10.611}, "sites": [["Ca", "2g", 0, 0.5, 0.2416], ["Cu", "1a", 0, 0, 0], ["Cu", "1b", 0.5, 0.5, 0], ["Cu", "1c", 0.5, 0.5, 0.5], ["Cu", "2g", 0, 0.5, 0.6407], ["Cu", "2g", 0, 0.5, 0.867], ["Al", "1d", 0, 0, 0.5]], "relaxed_in": "r²SCAN", "starting_structure": "a calculated one from the Alexandria database"}, "values": {"unscreened_plasma_energy_of_free_electrons_eV": 5.64, "least_unscreened_plasma_energy_over_polarisations_eV": 5.03, "polarisation_of_plasmon_and_onset": "across c", "lowest_plasmon_eV": 11.22, "interband_onset_eV": null, "reflectance_percent": {"450 nm": 61, "550 nm": 69, "633 nm": 79, "650 nm": 80}, "permittivity_at_633_nm": {"ε1": -14, "ε2": 8.1}, "interband_ε2": {"0.5 eV": 115, "0.75 eV": 50, "1 eV": 39, "1.25 eV": 19, "1.5 eV": 16, "2 eV": 7.5, "3 eV": 5.7, "5 eV": 4.1}, "plasmonic_quality_−ε1/ε2_at_633_nm": 1.8, "colour_CIELAB": {"L*": 87, "a*": 3, "b*": 8, "C*": 9}, "sunlight_absorbed_by_an_opaque_piece_percent": 23, "daylight_through_a_10_nm_film_percent": 40, "width_of_hyperbolic_range_eV": 0.0, "absorption_of_a_small_sphere_in_water_um2_per_um3": {"400 to 700 nm": 28, "700 to 1350 nm": 2.7}, "mean_interband_ε2_from_800_to_2500_nm": 40}, "ground_state": {"method": "r²SCAN", "program": "dft", "energy_above_hull_meV_per_atom": 105, "magnetic_order": "none"}, "notes_on_the_results": {"notes": ["The free electrons' plasma energy is 5.64 eV (5.9 across c and 5.0 along c). The plasmon is given for light polarised across c, where the crystal conducts best. With the transitions between bands, the lowest plasmon lies at 11.22 eV, where that polarisation's ε₁ rises through zero and ε₂, with the free electrons' part, is 1.0.", "For light polarised across c, the ε₂ of the transitions between bands is already over 1 at 0.3 eV, the lowest energy that is looked at, so no onset is given. A clear window, in which it stays under 1 just above the plasmon, is looked for only where the plasmon lies under 5 eV.", "The absorption of a small sphere of it in water has no strong, clear peak between 0.5 and 5 eV, but rises to 126 μm² per μm³ by 5 eV. The sphere's plasmon needs ε₁ near −3.5 and a small ε₂."]}, "run_times": {"this_property": ["r²SCAN single point with independent-particle optics (10 atoms, 384 k-points, 192-point k-mesh for the optics, 142 bands, k·p interpolation between the k-points): 1.7 min on 4 vCPUs (Intel Xeon)."]}}